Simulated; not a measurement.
{"formula": "Sn5(BF4)F9", "space_group": "P2_1/c", "property": "point defect", "of": {"defect": "In on Sn's site", "site": ["Sn", "4e", 0.3791, 0.16, 0.9984]}, "method": {"name": "r²SCAN+rVV10 supercell at one k-point, searched from several starting structures in PBEsol, relaxed in VASP, given its energies by single points in our DFT code, corrected for its size, and set against HSE06's band edges", "program": "VASP 6.6.1 for the supercells' structures, with our DFT code for their energies, our DFT code for the band edges and the permittivity, and pydefect 0.10.1 for the correction", "known_error": "Twenty donors' levels were 0.15 eV from measured ones on average, but the seven deeper than 0.1 eV were 0.4 off and the worst 1.4; formation energies were 0.5 eV off for Schottky and Frenkel pairs, nearly all in halides, and a like calculation of neutral oxygen vacancies was 0.8 eV off. All those tests but the oxygen vacancies' had VASP's energies for the supercells, and not our DFT code's. The cells weren't relaxed again in our DFT code, which would usually change the energies only slightly. A capture's relaxation and emission peak are more sensitive to that."}, "notes": ["Charges from +1 to −1 were calculated, in a supercell of 152 atoms whose images lie 13.8 Å apart. There, at one mean-value k-point, away from Γ, VASP relaxed eleven defect structures with PBEsol, and then, with r²SCAN+rVV10, the best at each charge that the defect held. A relaxation stops, often at its first step in the second functional, once it is predicted to gain under 4 meV more in the first or 8 meV in the second, and that gain is counted. One that runs out of steps may have up to 50 meV left. The size correction (after Kumagai and Oba) uses a static permittivity of 10.8 to 17.4 by axis. Of three sites it is on the one that is lowest at a charge of −1, by 0.09 and 0.17 eV in PBEsol. Its other charges were started only there, and on another site its levels may differ. Of the five sites that Sn has, only three were calculated.", "The remaining notes are on the crystal's structure and ground state.", "The gap of a halide in r²SCAN+rVV10 is typically 25 to 35% too narrow, by our tests."], "caution": "Some of these results are doubtful; see the notes after them.", "structure": {"cell": {"a": 13.453, "b": 7.546, "c": 13.801, "beta": 119.36}, "sites": [["Sn", "4e", 0.0517, 0.109, 0.3423], ["Sn", "4e", 0.1251, 0.5961, 0.5054], ["Sn", "4e", 0.2348, 0.084, 0.6811], ["Sn", "4e", 0.2982, 0.6096, 0.8183], ["Sn", "4e", 0.3791, 0.16, 0.9984], ["B", "4e", 0.4237, 0.6989, 0.1328], ["F", "4e", 0.0132, 0.1396, 0.9541], ["F", "4e", 0.078, 0.0908, 0.6834], ["F", "4e", 0.1179, 0.0162, 0.5026], ["F", "4e", 0.1452, 0.6229, 0.8242], ["F", "4e", 0.1934, 0.0307, 0.1639], ["F", "4e", 0.2017, 0.6952, 0.176], ["F", "4e", 0.2266, 0.1545, 0.0014], ["F", "4e", 0.2713, 0.1677, 0.3666], ["F", "4e", 0.3038, 0.5249, 0.3711], ["F", "4e", 0.3645, 0.6373, 0.6088], ["F", "4e", 0.3555, 0.5749, 0.0509], ["F", "4e", 0.445, 0.6388, 0.2362], ["F", "4e", 0.4741, 0.2244, 0.3688]], "relaxed_in": "r²SCAN+rVV10", "starting_structure": "a calculated one from the Materials Project"}, "values": {"host_band_gap_eV": 4.92, "stable_charges": [1, -1], "transition_levels": [{"charges": "+1/-1", "above_valence_band_eV": 2.01, "below_conduction_band_eV": 2.92}], "formation_energy_with_fermi_level_at_valence_band_top_eV": {"+1": -0.91, "0": 1.29, "-1": 3.1}, "formation_energy_with_fermi_level_in_mid_gap_eV": 0.64, "growth_for_these_energies": {"favours_the_defect": "most", "chemical_potentials_from_elements_at_0_K_eV": {"In": -0.32, "Sn": 0.0}, "in_equilibrium_with": ["elemental Sn", "solid SnF₂ from our own calculations", "solid InF₃ from the Materials Project"]}, "capture_of_a_carrier": {"charge_before": 0, "captures": "electron", "zero_phonon_line_eV": 3.11, "relaxation_energy_eV": 1.63, "mean_phonon_energy_meV": 45, "huang_rhys_factor": 36.3, "classical_barrier_to_nonradiative_capture_eV": 0.34, "emission_peak_if_radiative_eV": 1.49, "emission_width_at_300_K_eV": 0.76}}, "ground_state": {"method": "r²SCAN+rVV10", "program": "our DFT code", "energy_above_hull_meV_per_atom": 0, "magnetic_order": "none"}, "notes_on_the_results": {"notes": ["Aligned by the mean electrostatic potential, HSE06's valence-band top lies 0.38 eV below r²SCAN+rVV10's, and its conduction-band bottom 0.36 eV above r²SCAN+rVV10's, whose gap is 4.19 eV with the supercell's settings. These values leave out spin–orbit coupling, which narrows the ground state's gap by 0.03 eV. Unless it is said below, a deep level stays put while those edges move, so its depth changes by that edge's shift.", "The formation energies and levels are from single points in our DFT code with r²SCAN+rVV10, at the same k-point, on the structures that VASP relaxed: the perfect cell's and the defect's at charges of +1, 0 and −1. The elements' energies are our DFT code's too, as the chemical potentials are. The structures, the spins, the orbitals that decide which states count and the relaxation that follows a capture are VASP's. So are r²SCAN's own gap and band edges above, and the energy by which the perfect crystal traps a carrier, which therefore compares only roughly with the energies here.", "The level (+1/−1) takes more than one electron at once (negative U), and there the charge 0 lies 0.20 eV higher.", "At a charge of −1, it has 3 F at 2.30 to 2.39 Å, where Sn had 3 F at 2.07 to 2.12 Å. At a charge of +1, it has 7 F at 2.02 to 2.44 Å, where Sn had 3 F at 2.07 to 2.12 Å, and lies 0.3 Å off the site, and 3 F atoms have moved 1.2 to 1.5 Å off their sites.", "At a charge of 0 the defect can capture an electron from the conduction-band bottom, which frees 3.11 eV. The atoms then move, by 7.2 amu^½ Å in mass-weighted distance, and give 1.63 eV to phonons, so the emission peaks at 1.49 eV. Of that relaxation, 0.41 eV is the correction for the cell's size, mostly for the ions' polarisation beyond it. The motion and its forces are only those within the cell. By the forces that set off that motion, the phonons' mean energy is 45 meV, and so the Huang–Rhys factor is 36. That makes the band 0.64 eV wide at half its height in the cold, and 0.76 eV at 300 K. The two states' parabolas cross 0.34 eV up, which is the classical barrier to capture without light. Any error in HSE06's gap passes into these energies. This capture is at the level (0/−1), 1.81 eV above the valence-band top and 3.11 eV below the conduction-band bottom. That isn't among the levels above, since the state at a charge of 0 misses being stable by 0.20 eV where it comes nearest. In that state, with one unpaired electron and 66% of the atoms' spin on one In, it has 3 F at 2.10 to 2.16 Å, where Sn had 3 F at 2.07 to 2.12 Å. Stiff modes rule the phonons' mean energy, so the Huang–Rhys factor is a lower bound. The electron is taken from its band's edge, though by this method it first traps itself in this crystal, by 1.16 eV, which would lower the zero-phonon line by as much. In our tests in GaN, this method's emission peaks were 0.15 to 0.9 eV too low.", "F₂ is taken as no richer than at 1000 K and 1 bar, and all else is at 0 K. With the Fermi level less than 0.91 eV above the valence-band top, or less than 1.82 eV below the conduction-band bottom, its energy is below zero, so it would form until it had pushed the Fermi level back.", "Only the nearest neighbours are listed, so longer bonds may be left out. HSE06 often makes so wide a gap too narrow, by a few tenths of an eV or, in the widest, by over 2 eV, so levels may lie further from one edge or both than is given, and one just inside the true gap may be missed. The edges' error also passes into the formation energies of charged states, and of those with a shallow or localised carrier.", "The remaining notes are on the crystal's structure and ground state.", "The crystal's relaxation moved far from the starting structure."]}, "run_times": {"this_property": ["Our DFT code, r²SCAN single point, 2 runs (76 atoms): 9 s (9 k-points) and 35 s (45 k-points) on 16 vCPUs (AMD EPYC).", "Our DFT code, r²SCAN single point with band energies, 4 runs (76 atoms): from 26 s (24 k-points, bands at 4 k-points) to 70 s (9 k-points, bands at 52 k-points) on 16 vCPUs (AMD EPYC), summing to 3.1 min.", "Our DFT code, HSE06 single point with band energies (76 atoms, 9 k-points, bands at 3 k-points): 11 min on 32 vCPUs (AMD EPYC).", "Our DFT code, r²SCAN DFPT Γ-point phonons, permittivity and Born charges with their ground state (76 atoms, 9 k-points, further k-points of its own for the field's response): 6.0 min on 16 vCPUs (AMD EPYC).", "pydefect, finite-size charge corrections, 13 runs: 2 to 3 s each on 4 vCPUs, summing to 31 s.", "Our DFT code, r²SCAN+rVV10 single point, 4 runs (152 atoms, 1 k-point): from 59 s to 6.2 min (spin-polarised) on 4 vCPUs (Intel Xeon), summing to 14 min.", "Our DFT code, r²SCAN+rVV10 single point with band energies (76 atoms, 24 k-points, bands at 4 k-points): 4.6 min on 4 vCPUs (Intel Xeon).", "Its runs, timed or not, include those on the perfect crystal, and any on an element, but not those behind its hull of competing phases."]}}